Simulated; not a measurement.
{"formula": "TlHgAuS2", "space_group": "P2/c", "property": "spin–orbit splittings at the band edges", "method": {"name": "r²SCAN with spin–orbit coupling", "program": "dft", "known_error": "In our tests on 11 semiconductors with no atom heavier than tellurium, r²SCAN's split-off energies were typically 5% under the measured ones (in Carrier and Wei, arXiv:cond-mat/0403409), while its gaps are usually too narrow, and its spin splittings have had only one test against measurement (Sakano et al., arXiv:1205.3005)."}, "notes": ["The bands, and so the gap, were made self-consistent with spin–orbit coupling, with no atom moved.", "The crystal has an inversion, which with time reversal keeps every level twofold, so no band's spins are split.", "Coordinates of k are in the reciprocal axes of the conventional cell.", "The remaining notes are on the crystal's structure and ground state.", "Without spin–orbit coupling, a narrow gap in r²SCAN+rVV10 of a compound of Sb, Te, Hg or Tl can be too wide as well as too narrow.", "With spin–orbit coupling a gap in r²SCAN+rVV10 is usually too narrow, so it needn't be nearer the real one than the gap without."], "caution": "The crystal's structure or ground state is in some doubt; see the notes after the results.", "values": {"r²SCAN_gap_without_the_coupling_eV": 0.73, "r²SCAN_gap_with_the_coupling_eV": 0.54, "valence_top_at": "zone-boundary point k = (0, 0.5, 0)", "conduction_bottom_at": "Γ", "valence_spin_splitting_meV": 0, "valence_spin_splitting_coefficient_α_eV_Å": 0, "conduction_spin_splitting_meV": 0, "conduction_spin_splitting_coefficient_α_eV_Å": 0}, "structure": {"cell": {"a": 6.13, "b": 5.783, "c": 7.38, "beta": 106.09}, "sites": [["Tl", "2e", 0, 0.3345, 0.25], ["Hg", "2f", 0.5, 0.9605, 0.25], ["Au", "2b", 0.5, 0.5, 0], ["S", "4g", 0.2491, 0.1921, 0.954]], "relaxed_in": "r²SCAN+rVV10", "starting_structure": "a calculated one from the Alexandria database"}, "ground_state": {"method": "r²SCAN+rVV10", "program": "dft", "energy_above_hull_meV_per_atom": 63, "magnetic_order": "none"}, "notes_on_the_results": {"notes": ["Without the coupling, neither edge is a threefold level that lies clear of the other bands, so no split-off energy is given.", "The remaining notes are on the crystal's structure and ground state.", "The crystal's relaxation moved far from the starting structure."]}, "run_times": {"this_property": ["r²SCAN single point, 2 runs (10 atoms): 9 s (36 k-points) and 27 s (160 k-points) on 4 vCPUs (Intel Xeon).", "r²SCAN single point with band energies (10 atoms, 90 k-points, bands at 171 k-points): 12 s on 16 vCPUs (Intel Xeon).", "r²SCAN single point with band energies (10 atoms, 90 k-points, bands at 32 k-points): 18 s on 4 vCPUs (Intel Xeon).", "r²SCAN+SOC single point with band energies (10 atoms, 60 k-points, with a search for the band edges over many further k-points): 12 s on 16 vCPUs (Intel Xeon).", "Together these used 10 vCPU-minutes."]}}